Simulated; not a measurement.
{"series": "H beside P on the Si site of Si in a stack of Si₃N₄ on Si(001), by its depth at interface 1, Si(001) under Si₃N₄", "what_changes": "its depth, and with it the local bonds and strain, which differ from site to site", "about": "These values are gathered from the members' own records, and the series may have further members that aren't given here. A pair of members is compared in the methods that have both. The methods disagree on it if two put it in opposite orders, each by more than any stated margin, and it's otherwise too close to tell if one is within that margin. Signs are counted likewise. A percentage is null where the mean size is within the margin. Agreement between methods doesn't show that they're right.", "quantities": [{"quantity": "the binding energy against the free atoms or radicals, in eV, with the Fermi level at mid-gap in Si", "methods_and_checks": ["Plane-wave PAW DFT, with waves that fade out about a cutoff of 510 eV and end at 561, the one k-point (¼, ¼, ¼) and 0.01 eV of Gaussian smearing. The meta-GGA r²SCAN and the screened hybrid HSE06 each relaxed all the atoms, at a fixed lattice. The learned potential PET-MAD proposed the forms. Each defect is in its lowest held charge, and a group such as OH is whole unless a note says otherwise. A layer's band edges are calculated apart, in the same functional on a k-mesh, and lined up by the potential at its inner atoms. They are the bulk material's, and lack a thin layer's confinement, though a monolayer's are those of the lone sheet. A crystal's have r²SCAN's shift from spin–orbit coupling, which nothing else has, and a glass's lie in the tails of its bands. Against 10 measured activation energies of H₂'s reaction with dangling bonds and of the H's loss, with zero-point terms, HSE06 was 0.35 eV off on average (16% of their size). That missed our marks, but beat predicting no change between like cases. The others' mean misses were: HISS 0.36 eV (17%), r²SCAN 0.39 eV (18%). At the Si and Ge of a channel, its barriers counted from H₂ in the gas were on average 0.33 eV too low (21%), and its energies to free an H atom 0.48 eV too high (18%). Some of the measured barriers count from H₂ dissolved in the oxide, which could move that first error by 0.1 eV (6%) either way. Those are all in Si, SiGe, SiC or SiO₂, and no other material's, passivant's or step's energy was checked. r²SCAN's anharmonic X–H stretches were on average 2.6% from 12 measured ones, some of them on free surfaces. That failed our check, as it did no better between like cases than predicting no change. Against 10 measured levels of dangling bonds at Si and SiC under SiO₂, HSE06 was 0.58 eV off on average (28% of the gap). That failed our check, as it did no better between like cases than predicting no change. On Si its +1/0 levels were on average 0.31 eV too low (28%), and its 0/−1 levels 0.13 eV too high (12%). On SiC those of a C adatom over a second-layer C, which may not be the measured centre, were 2.01 eV too high (62%). Against 46 measured levels of main-group defects in bulk crystals, placed in the middle of such stacks' channels, HSE06 gave a value for 43, and was 0.13 eV off on average (7% of the gap). That missed our marks, but beat predicting no change between like cases. Against 24 measured levels of transition metals placed likewise, HSE06 was 0.18 eV off on average (13% of the gap). That passed our check. Against 9 measured levels in insulators, which are less surely assigned, HSE06 gave a value for 7, and was 0.54 eV off on average (8% of the insulator's calculated gap), mostly too low. That missed our marks, but beat predicting no change between like cases. Against 36 measured valence offsets at insulators, HSE06 was 0.73 eV off on average (36% of their size), mostly too low. That missed our marks, but beat predicting no change between like cases. HSE06's isotropic hyperfine couplings were a median of 22% from 9 measured ones. That missed our marks, but beat predicting no change between like cases. For Si₃N₄ on Si(001), the HSE06 barrier for holes from Si into amorphous Si₃N₄, as a mean over its interfaces, is 0.43 eV (23%) under the median of 5 laboratories' measurements. For Si₃N₄ on Si(001), the HSE06 barrier for electrons from the valence edge of Si into amorphous Si₃N₄, as a mean over its interfaces, is 0.20 eV (6%) under one laboratory's measurement. At the nitride's K centre (a dangling bond on Si with three N behind it), HSE06 had the neutral's spin on that Si, as measured, at 6 of 6 sites, and the measured negative U at 2 of 6 sites (with no value at 1). The mean of its two levels was 1.22 eV too low (27% of the gap). This is no independent check. "], "members": [{"member": "at a depth of 1.2 Å (Si112, which was bonded to two N and two Si)", "note": "At mid-gap HSE06 has the charge +1 when bare, and 0 with the passivant. ", "HSE06": 2.17, "HISS": 2.22, "r²SCAN": 2.31}, {"member": "at a depth of 3.8 Å (Si97, which was bonded to four Si)", "note": "At mid-gap HSE06 has the charge +1 when bare, and +1 with the passivant. In HSE06's charge +1 and 0 the passivant isn't bonded to P254, as it is in the rest. A level between the two sorts moves the passivant, which may have a barrier.", "HSE06": 1.64, "HISS": 1.7, "r²SCAN": 1.75}, {"member": "at a depth of 9.3 Å (Si55, which was bonded to four Si)", "note": "At mid-gap HSE06 has the charge +1 when bare, and 0 with the passivant. In HSE06's charge +2 and 0 the passivant isn't bonded to P254, as it is in the rest. A level between the two sorts moves the passivant, which may have a barrier.", "HSE06": 1.05, "HISS": 0.89, "r²SCAN": 1.18}], "agreement": {"margin": 0.05, "all methods": {"on_each_member's_sign": {"agree": 3, "disagree": 0}, "on_each_pair's_order": {"agree": 3, "disagree": 0}}, "HISS against HSE06": {"on_each_member's_sign": {"agree": 3, "disagree": 0}, "on_each_pair's_order": {"agree": 3, "disagree": 0}, "mean_difference": -0.0167, "mean_absolute_difference_as_percent_of_the_mean_size": 5.6, "mean_absolute_difference_in_changes_between_members_as_percent_of_their_mean_size": 19.6}, "r²SCAN against HSE06": {"on_each_member's_sign": {"agree": 3, "disagree": 0}, "on_each_pair's_order": {"agree": 3, "disagree": 0}, "mean_difference": 0.127, "mean_absolute_difference_as_percent_of_the_mean_size": 7.8, "mean_absolute_difference_in_changes_between_members_as_percent_of_their_mean_size": 2.7}}}, {"quantity": "the energy that passivation takes up, in eV, with atoms exchanged with their elements and the Fermi level at mid-gap in Si", "methods_and_checks": ["Plane-wave PAW DFT, with waves that fade out about a cutoff of 510 eV and end at 561, the one k-point (¼, ¼, ¼) and 0.01 eV of Gaussian smearing. The meta-GGA r²SCAN and the screened hybrid HSE06 each relaxed all the atoms, at a fixed lattice. The learned potential PET-MAD proposed the forms. Each defect is in its lowest held charge, and a group such as OH is whole unless a note says otherwise. A layer's band edges are calculated apart, in the same functional on a k-mesh, and lined up by the potential at its inner atoms. They are the bulk material's, and lack a thin layer's confinement, though a monolayer's are those of the lone sheet. A crystal's have r²SCAN's shift from spin–orbit coupling, which nothing else has, and a glass's lie in the tails of its bands. Against 10 measured activation energies of H₂'s reaction with dangling bonds and of the H's loss, with zero-point terms, HSE06 was 0.35 eV off on average (16% of their size). That missed our marks, but beat predicting no change between like cases. The others' mean misses were: HISS 0.36 eV (17%), r²SCAN 0.39 eV (18%). At the Si and Ge of a channel, its barriers counted from H₂ in the gas were on average 0.33 eV too low (21%), and its energies to free an H atom 0.48 eV too high (18%). Some of the measured barriers count from H₂ dissolved in the oxide, which could move that first error by 0.1 eV (6%) either way. Those are all in Si, SiGe, SiC or SiO₂, and no other material's, passivant's or step's energy was checked. r²SCAN's anharmonic X–H stretches were on average 2.6% from 12 measured ones, some of them on free surfaces. That failed our check, as it did no better between like cases than predicting no change. Against 10 measured levels of dangling bonds at Si and SiC under SiO₂, HSE06 was 0.58 eV off on average (28% of the gap). That failed our check, as it did no better between like cases than predicting no change. On Si its +1/0 levels were on average 0.31 eV too low (28%), and its 0/−1 levels 0.13 eV too high (12%). On SiC those of a C adatom over a second-layer C, which may not be the measured centre, were 2.01 eV too high (62%). Against 46 measured levels of main-group defects in bulk crystals, placed in the middle of such stacks' channels, HSE06 gave a value for 43, and was 0.13 eV off on average (7% of the gap). That missed our marks, but beat predicting no change between like cases. Against 24 measured levels of transition metals placed likewise, HSE06 was 0.18 eV off on average (13% of the gap). That passed our check. Against 9 measured levels in insulators, which are less surely assigned, HSE06 gave a value for 7, and was 0.54 eV off on average (8% of the insulator's calculated gap), mostly too low. That missed our marks, but beat predicting no change between like cases. Against 36 measured valence offsets at insulators, HSE06 was 0.73 eV off on average (36% of their size), mostly too low. That missed our marks, but beat predicting no change between like cases. HSE06's isotropic hyperfine couplings were a median of 22% from 9 measured ones. That missed our marks, but beat predicting no change between like cases. For Si₃N₄ on Si(001), the HSE06 barrier for holes from Si into amorphous Si₃N₄, as a mean over its interfaces, is 0.43 eV (23%) under the median of 5 laboratories' measurements. For Si₃N₄ on Si(001), the HSE06 barrier for electrons from the valence edge of Si into amorphous Si₃N₄, as a mean over its interfaces, is 0.20 eV (6%) under one laboratory's measurement. At the nitride's K centre (a dangling bond on Si with three N behind it), HSE06 had the neutral's spin on that Si, as measured, at 6 of 6 sites, and the measured negative U at 2 of 6 sites (with no value at 1). The mean of its two levels was 1.22 eV too low (27% of the gap). This is no independent check. "], "members": [{"member": "at a depth of 1.2 Å (Si112, which was bonded to two N and two Si)", "note": "At mid-gap HSE06 has the charge +1 when bare, and 0 with the passivant. ", "HSE06": 0.1, "HISS": 0.05, "r²SCAN": 0.02}, {"member": "at a depth of 3.8 Å (Si97, which was bonded to four Si)", "note": "At mid-gap HSE06 has the charge +1 when bare, and +1 with the passivant. In HSE06's charge +1 and 0 the passivant isn't bonded to P254, as it is in the rest. A level between the two sorts moves the passivant, which may have a barrier.", "HSE06": 0.63, "HISS": 0.56, "r²SCAN": 0.59}, {"member": "at a depth of 9.3 Å (Si55, which was bonded to four Si)", "note": "At mid-gap HSE06 has the charge +1 when bare, and 0 with the passivant. In HSE06's charge +2 and 0 the passivant isn't bonded to P254, as it is in the rest. A level between the two sorts moves the passivant, which may have a barrier.", "HSE06": 1.21, "HISS": 1.37, "r²SCAN": 1.15}], "agreement": {"margin": 0.05, "all methods": {"on_each_member's_sign": {"agree": 2, "disagree": 0, "too_close_to_tell": 1}, "on_each_pair's_order": {"agree": 3, "disagree": 0}}, "HISS against HSE06": {"on_each_member's_sign": {"agree": 2, "disagree": 0, "too_close_to_tell": 1}, "on_each_pair's_order": {"agree": 3, "disagree": 0}, "mean_difference": 0.0133, "mean_absolute_difference_as_percent_of_the_mean_size": 14.4, "mean_absolute_difference_in_changes_between_members_as_percent_of_their_mean_size": 20.7}, "r²SCAN against HSE06": {"on_each_member's_sign": {"agree": 2, "disagree": 0, "too_close_to_tell": 1}, "on_each_pair's_order": {"agree": 3, "disagree": 0}, "mean_difference": -0.06, "mean_absolute_difference_as_percent_of_the_mean_size": 9.3, "mean_absolute_difference_in_changes_between_members_as_percent_of_their_mean_size": 3.6}}}, {"quantity": "the level +2/+1 with the passivant, in eV over the valence edge of Si", "methods_and_checks": ["Plane-wave PAW DFT, with waves that fade out about a cutoff of 510 eV and end at 561, the one k-point (¼, ¼, ¼) and 0.01 eV of Gaussian smearing. The meta-GGA r²SCAN and the screened hybrid HSE06 each relaxed all the atoms, at a fixed lattice. The learned potential PET-MAD proposed the forms. Each defect is in its lowest held charge, and a group such as OH is whole unless a note says otherwise. A layer's band edges are calculated apart, in the same functional on a k-mesh, and lined up by the potential at its inner atoms. They are the bulk material's, and lack a thin layer's confinement, though a monolayer's are those of the lone sheet. A crystal's have r²SCAN's shift from spin–orbit coupling, which nothing else has, and a glass's lie in the tails of its bands. Against 10 measured activation energies of H₂'s reaction with dangling bonds and of the H's loss, with zero-point terms, HSE06 was 0.35 eV off on average (16% of their size). That missed our marks, but beat predicting no change between like cases. The others' mean misses were: HISS 0.36 eV (17%), r²SCAN 0.39 eV (18%). At the Si and Ge of a channel, its barriers counted from H₂ in the gas were on average 0.33 eV too low (21%), and its energies to free an H atom 0.48 eV too high (18%). Some of the measured barriers count from H₂ dissolved in the oxide, which could move that first error by 0.1 eV (6%) either way. Those are all in Si, SiGe, SiC or SiO₂, and no other material's, passivant's or step's energy was checked. r²SCAN's anharmonic X–H stretches were on average 2.6% from 12 measured ones, some of them on free surfaces. That failed our check, as it did no better between like cases than predicting no change. Against 10 measured levels of dangling bonds at Si and SiC under SiO₂, HSE06 was 0.58 eV off on average (28% of the gap). That failed our check, as it did no better between like cases than predicting no change. On Si its +1/0 levels were on average 0.31 eV too low (28%), and its 0/−1 levels 0.13 eV too high (12%). On SiC those of a C adatom over a second-layer C, which may not be the measured centre, were 2.01 eV too high (62%). Against 46 measured levels of main-group defects in bulk crystals, placed in the middle of such stacks' channels, HSE06 gave a value for 43, and was 0.13 eV off on average (7% of the gap). That missed our marks, but beat predicting no change between like cases. Against 24 measured levels of transition metals placed likewise, HSE06 was 0.18 eV off on average (13% of the gap). That passed our check. Against 9 measured levels in insulators, which are less surely assigned, HSE06 gave a value for 7, and was 0.54 eV off on average (8% of the insulator's calculated gap), mostly too low. That missed our marks, but beat predicting no change between like cases. Against 36 measured valence offsets at insulators, HSE06 was 0.73 eV off on average (36% of their size), mostly too low. That missed our marks, but beat predicting no change between like cases. HSE06's isotropic hyperfine couplings were a median of 22% from 9 measured ones. That missed our marks, but beat predicting no change between like cases. For Si₃N₄ on Si(001), the HSE06 barrier for holes from Si into amorphous Si₃N₄, as a mean over its interfaces, is 0.43 eV (23%) under the median of 5 laboratories' measurements. For Si₃N₄ on Si(001), the HSE06 barrier for electrons from the valence edge of Si into amorphous Si₃N₄, as a mean over its interfaces, is 0.20 eV (6%) under one laboratory's measurement. At the nitride's K centre (a dangling bond on Si with three N behind it), HSE06 had the neutral's spin on that Si, as measured, at 6 of 6 sites, and the measured negative U at 2 of 6 sites (with no value at 1). The mean of its two levels was 1.22 eV too low (27% of the gap). This is no independent check. "], "members": [{"member": "at a depth of 1.2 Å (Si112, which was bonded to two N and two Si)", "note": "In HSE06 these two charges are never the lowest together. ", "HSE06": 0.52, "HISS": 0.62, "TASK": 0.09, "r²SCAN": 0.15}, {"member": "at a depth of 3.8 Å (Si97, which was bonded to four Si)", "note": "In HSE06's charge +1 and 0 the passivant isn't bonded to P254, as it is in the rest. A level between the two sorts moves the passivant, which may have a barrier.", "HSE06": 0.27, "HISS": 0.38, "TASK": -0.18, "r²SCAN": -0.05}, {"member": "at a depth of 9.3 Å (Si55, which was bonded to four Si)", "note": "In HSE06's charge +2 and 0 the passivant isn't bonded to P254, as it is in the rest. A level between the two sorts moves the passivant, which may have a barrier.", "HSE06": 0.26, "HISS": 0.44, "TASK": -0.02, "r²SCAN": -0.01}], "agreement": {"margin": 0.05, "HISS against HSE06": {"on_each_member's_sign": {"agree": 3, "disagree": 0}, "on_each_pair's_order": {"agree": 2, "disagree": 0, "too_close_to_tell": 1}, "mean_difference": 0.13, "mean_absolute_difference_as_percent_of_the_mean_size": 37.1, "mean_absolute_difference_in_changes_between_members_as_percent_of_their_mean_size": 30.8}, "TASK against HSE06": {"on_each_member's_sign": {"agree": 1, "disagree": 1, "too_close_to_tell": 1}, "on_each_pair's_order": {"agree": 2, "disagree": 0, "too_close_to_tell": 1}, "mean_difference": -0.387, "mean_absolute_difference_as_percent_of_the_mean_size": 110.5, "mean_absolute_difference_in_changes_between_members_as_percent_of_their_mean_size": 65.4}, "r²SCAN against HSE06": {"on_each_member's_sign": {"agree": 1, "disagree": 0, "too_close_to_tell": 2}, "on_each_pair's_order": {"agree": 2, "disagree": 0, "too_close_to_tell": 1}, "mean_difference": -0.32, "mean_absolute_difference_as_percent_of_the_mean_size": 91.4, "mean_absolute_difference_in_changes_between_members_as_percent_of_their_mean_size": 38.5}}}, {"quantity": "the level +1/0 with the passivant, in eV over the valence edge of Si", "methods_and_checks": ["Plane-wave PAW DFT, with waves that fade out about a cutoff of 510 eV and end at 561, the one k-point (¼, ¼, ¼) and 0.01 eV of Gaussian smearing. The meta-GGA r²SCAN and the screened hybrid HSE06 each relaxed all the atoms, at a fixed lattice. The learned potential PET-MAD proposed the forms. Each defect is in its lowest held charge, and a group such as OH is whole unless a note says otherwise. A layer's band edges are calculated apart, in the same functional on a k-mesh, and lined up by the potential at its inner atoms. They are the bulk material's, and lack a thin layer's confinement, though a monolayer's are those of the lone sheet. A crystal's have r²SCAN's shift from spin–orbit coupling, which nothing else has, and a glass's lie in the tails of its bands. Against 10 measured activation energies of H₂'s reaction with dangling bonds and of the H's loss, with zero-point terms, HSE06 was 0.35 eV off on average (16% of their size). That missed our marks, but beat predicting no change between like cases. The others' mean misses were: HISS 0.36 eV (17%), r²SCAN 0.39 eV (18%). At the Si and Ge of a channel, its barriers counted from H₂ in the gas were on average 0.33 eV too low (21%), and its energies to free an H atom 0.48 eV too high (18%). Some of the measured barriers count from H₂ dissolved in the oxide, which could move that first error by 0.1 eV (6%) either way. Those are all in Si, SiGe, SiC or SiO₂, and no other material's, passivant's or step's energy was checked. r²SCAN's anharmonic X–H stretches were on average 2.6% from 12 measured ones, some of them on free surfaces. That failed our check, as it did no better between like cases than predicting no change. Against 10 measured levels of dangling bonds at Si and SiC under SiO₂, HSE06 was 0.58 eV off on average (28% of the gap). That failed our check, as it did no better between like cases than predicting no change. On Si its +1/0 levels were on average 0.31 eV too low (28%), and its 0/−1 levels 0.13 eV too high (12%). On SiC those of a C adatom over a second-layer C, which may not be the measured centre, were 2.01 eV too high (62%). Against 46 measured levels of main-group defects in bulk crystals, placed in the middle of such stacks' channels, HSE06 gave a value for 43, and was 0.13 eV off on average (7% of the gap). That missed our marks, but beat predicting no change between like cases. Against 24 measured levels of transition metals placed likewise, HSE06 was 0.18 eV off on average (13% of the gap). That passed our check. Against 9 measured levels in insulators, which are less surely assigned, HSE06 gave a value for 7, and was 0.54 eV off on average (8% of the insulator's calculated gap), mostly too low. That missed our marks, but beat predicting no change between like cases. Against 36 measured valence offsets at insulators, HSE06 was 0.73 eV off on average (36% of their size), mostly too low. That missed our marks, but beat predicting no change between like cases. HSE06's isotropic hyperfine couplings were a median of 22% from 9 measured ones. That missed our marks, but beat predicting no change between like cases. For Si₃N₄ on Si(001), the HSE06 barrier for holes from Si into amorphous Si₃N₄, as a mean over its interfaces, is 0.43 eV (23%) under the median of 5 laboratories' measurements. For Si₃N₄ on Si(001), the HSE06 barrier for electrons from the valence edge of Si into amorphous Si₃N₄, as a mean over its interfaces, is 0.20 eV (6%) under one laboratory's measurement. At the nitride's K centre (a dangling bond on Si with three N behind it), HSE06 had the neutral's spin on that Si, as measured, at 6 of 6 sites, and the measured negative U at 2 of 6 sites (with no value at 1). The mean of its two levels was 1.22 eV too low (27% of the gap). This is no independent check. "], "members": [{"member": "at a depth of 1.2 Å (Si112, which was bonded to two N and two Si)", "note": "In HSE06 these two charges are never the lowest together. ", "HSE06": -0.02, "HISS": 0.11, "TASK": -0.44, "r²SCAN": -0.24}, {"member": "at a depth of 3.8 Å (Si97, which was bonded to four Si)", "note": "In HSE06's charge +1 and 0 the passivant isn't bonded to P254, as it is in the rest. A level between the two sorts moves the passivant, which may have a barrier.", "HSE06": 0.91, "HISS": 1.2, "TASK": 0.75, "r²SCAN": 0.67}, {"member": "at a depth of 9.3 Å (Si55, which was bonded to four Si)", "note": "In HSE06's charge +2 and 0 the passivant isn't bonded to P254, as it is in the rest. A level between the two sorts moves the passivant, which may have a barrier.", "HSE06": 0.29, "HISS": 0.55, "TASK": 0.1, "r²SCAN": 0.12}], "agreement": {"margin": 0.05, "HISS against HSE06": {"on_each_member's_sign": {"agree": 2, "disagree": 0, "too_close_to_tell": 1}, "on_each_pair's_order": {"agree": 3, "disagree": 0}, "mean_difference": 0.227, "mean_absolute_difference_as_percent_of_the_mean_size": 55.7, "mean_absolute_difference_in_changes_between_members_as_percent_of_their_mean_size": 17.2}, "TASK against HSE06": {"on_each_member's_sign": {"agree": 2, "disagree": 0, "too_close_to_tell": 1}, "on_each_pair's_order": {"agree": 3, "disagree": 0}, "mean_difference": -0.257, "mean_absolute_difference_as_percent_of_the_mean_size": 63.1, "mean_absolute_difference_in_changes_between_members_as_percent_of_their_mean_size": 28.0}, "r²SCAN against HSE06": {"on_each_member's_sign": {"agree": 2, "disagree": 0, "too_close_to_tell": 1}, "on_each_pair's_order": {"agree": 3, "disagree": 0}, "mean_difference": -0.21, "mean_absolute_difference_as_percent_of_the_mean_size": 51.6, "mean_absolute_difference_in_changes_between_members_as_percent_of_their_mean_size": 7.5}}}]}